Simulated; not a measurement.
{"formula": "Ti6InGa", "space_group": "P-6m2", "property": "Bader charges", "method": {"name": "r²SCAN, with Bader's analysis of the density", "program": "our DFT code", "known_error": "In our tests on over 100 crystals, our DFT code's and VASP's mean charges of an element differed by 0.01 e in the median, and by about 0.3 e at most, in perchlorates, where our DFT code's match a calculation with all the electrons."}, "notes": ["Sites are numbered by element in the order of the structure's list, and are given only where an element's atoms differ by 0.05 e or more.", "A Bader charge is not an oxidation state: in a salt it's usually smaller, and in an alloy it also counts how the atoms share the space.", "Our own script averages the atoms' charges, and gives any maximum of the density on a bond between two like atoms of a non-metal or metalloid to those atoms.", "Electrons between the atoms, as in an electride, count as an atom's unless the density has a maximum there."], "values": {"mean_charges_e": {"Ti": 0.54, "In": -1.68, "Ga": -1.55}, "charges_of_unlike_sites_e": {"Ti1": 0.6, "Ti2": 0.48}, "mean_basin_volumes_Å3": {"Ti": 14.7, "In": 26.2, "Ga": 23.2}}, "structure": {"cell": {"a": 5.799, "c": 4.728}, "sites": [["Ti", "3j", 0.4967, 0.5033, 0], ["Ti", "3k", 0.8326, 0.1674, 0.5], ["In", "1a", 0, 0, 0], ["Ga", "1d", "1/3", "2/3", 0.5]], "relaxed_in": "r²SCAN", "starting_structure": "a calculated one from the Open Quantum Materials Database"}, "ground_state": {"method": "r²SCAN", "program": "our DFT code", "energy_above_hull_meV_per_atom": 24, "magnetic_order": "ferrimagnetic"}, "notes_on_the_results": {"notes": ["The remaining notes are on the crystal's structure and ground state.", "Its opposed Ti moments are equal, as in an antiferromagnet, and it counts as ferrimagnetic only because no symmetry relates their sites. Only some starts reach its moments, and DFT often gives such a metal moments that the real one lacks, so this one's may not be real."]}, "run_times": {"this_property": ["Our DFT code, r²SCAN single point with Bader charges (8 atoms, 891 k-points, spin-polarised): 1.7 min on 4 vCPUs (Intel Xeon)."]}}